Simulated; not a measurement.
{"formula": "LiBa2UTe5", "space_group": "Cmc2_1", "property": "effective masses", "method": {"name": "r²SCAN+rVV10 without spin–orbit coupling or phonons, as the bare bands' conductivity masses, averaged over each edge's carriers at 300 K", "program": "The DFT code and BoltzTraP2 26.3.1", "known_error": "We have no test on magnets or on bands as narrow as its electrons', whose masses depend strongly on the functional, and whose real carriers often hop as small polarons."}, "notes": ["A carrier's mass is the harmonic mean over directions.", "The distance to the next band is the least at one k-point, among the states within 0.1 eV of the edge.", "The masses are averaged over magnetic domains.", "The moments are held in their order, which a real crystal may have lost at 300 K. Another order, even of nearly the same energy, can halve or double a heavy mass.", "In reality an actinide's 5f bands are much changed by spin–orbit coupling and by correlation, which are left out, so the figures for any edge that is made of them are only a rough guide.", "The remaining notes are on the crystal's structure and ground state.", "A partly filled 5f shell has several states in r²SCAN, and a calculation can end in one that is up to 0.1 eV per atom above the lowest, with another gap and another ranking of the magnetic orders.", "The ground state's moments on uranium are the spins alone, without the orbital moments that spin–orbit coupling brings. The real moments on uranium, and their order, may be quite different, or they may vanish.", "The ground state's band edges weren't searched for again with spin–orbit coupling, so its gap with that may be too wide. The ground state's two gaps alone don't show whether spin–orbit coupling has inverted the bands.", "r²SCAN+rVV10 can choose the wrong magnetic order, or give one to a crystal that really has none."], "caution": "Some of these results are doubtful; see the notes after them.", "structure": {"cell": {"a": 4.657, "b": 19.723, "c": 13.833}, "sites": [["Li", "4a", 0, 0.0594, 0], ["Ba", "4a", 0, 0.3786, 0.1299], ["Ba", "4a", 0, 0.3922, 0.7524], ["U", "4a", 0, 0.2945, 0.4277], ["Te", "4a", 0, 0.0023, 0.673], ["Te", "4a", 0, 0.1442, 0.4383], ["Te", "4a", 0, 0.1967, 0.0725], ["Te", "4a", 0, 0.212, 0.784], ["Te", "4a", 0, 0.4397, 0.3957]], "relaxed_in": "r²SCAN+rVV10", "starting_structure": "a calculated one from the Alexandria database"}, "values": {"electron_mass_mₑ": 3.4, "electron_masses_by_direction_mₑ": {"along a": 2.3, "along c": 2.8, "along b": 10}, "electron_density_of_states_mass_mₑ": 3.5, "effective_density_of_conduction_states_at_300_K_per_cm3": 1.7e+20, "distance_to_the_next_conduction_band_of_its_spin_eV": 0.0, "hole_mass_mₑ": 1.2, "hole_masses_by_direction_mₑ": {"along a": 1.0, "along c": 1.4, "along b": 1.4}, "hole_density_of_states_mass_mₑ": 1.1, "effective_density_of_valence_states_at_300_K_per_cm3": 2.8e+19, "distance_to_the_next_valence_band_of_its_spin_eV": 0.14}, "ground_state": {"method": "r²SCAN+rVV10", "program": "dft", "energy_above_hull_meV_per_atom": 66, "magnetic_order": "antiferromagnetic"}, "notes_on_the_results": {"notes": ["HSE06 puts a band edge in another valley, so the masses may differ from these.", "The gap of these bands, 0.18 eV, is well under HSE06's, 0.44, so their edges may be other states than the real ones, or have other shapes.", "The magnetic cell is twice as large as the crystal's primitive cell. That folds the bands, so the next band can be the same one, brought from another wavevector.", "The remaining notes are on the crystal's structure and ground state.", "One compound that might be among its lowest competing phases, BaUTe₄ (from the Materials Project, space group C2/m, with 12 atoms in its primitive cell), went uncalculated, so the energy above the hull may be too low.", "In r²SCAN+rVV10, a gap as narrow as this crystal's is often half the real one, or less."]}, "run_times": {"this_property": ["r²SCAN+rVV10 single point with band energies, 9 runs (36 atoms, 36 k-points, spin-polarised): from 5.1 min (bands at 20 k-points) to 37 min (bands at 97 k-points) on 16 vCPUs, summing to 3.1 h.", "BoltzTraP2, band interpolation and Boltzmann transport (36 atoms, 24 bands, 474 irreducible k-points): 13 s on 4 vCPUs (Intel Xeon).", "Together these used 49 vCPU-hours."]}}